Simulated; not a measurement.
{"formula": "Ca2YGaTe5", "space_group": "Cmc2_1", "property": "spin–orbit splittings at the band edges", "method": {"name": "r²SCAN with spin–orbit coupling", "program": "dft", "known_error": "In our tests on 11 semiconductors with no atom heavier than tellurium, r²SCAN's split-off energies were typically 5% under the measured ones (in Carrier and Wei, arXiv:cond-mat/0403409), while its gaps are usually too narrow, and its spin splittings have had only one test against measurement (Sakano et al., arXiv:1205.3005)."}, "notes": ["The bands, and so the gap, were made self-consistent with spin–orbit coupling, with no atom moved.", "Coordinates of k are in the reciprocal axes of the conventional cell.", "The remaining notes are on the crystal's structure and ground state.", "Without spin–orbit coupling, a narrow gap in r²SCAN+rVV10 of a compound of Sb, Te, Hg or Tl can be too wide as well as too narrow.", "With spin–orbit coupling a gap in r²SCAN+rVV10 is usually too narrow, so it needn't be nearer the real one than the gap without."], "caution": "Some of these results are doubtful; see the notes after them.", "values": {"r²SCAN_gap_without_the_coupling_eV": 1.05, "r²SCAN_gap_with_the_coupling_eV": 0.81, "valence_top_at": "near k = (0.01, 0.01, 0)", "conduction_bottom_at": "near k = (0.01, 0.01, 0)", "valence_spin_splitting_meV": 0, "valence_spin_splitting_coefficient_α_eV_Å": 0.09, "conduction_spin_splitting_meV": 16, "conduction_spin_splitting_coefficient_α_eV_Å": 0.79}, "structure": {"cell": {"a": 4.25, "b": 19.561, "c": 13.412}, "sites": [["Ca", "4a", 0, 0.1188, 0], ["Ca", "4a", 0, 0.1238, 0.3533], ["Y", "4a", 0, 0.2031, 0.6539], ["Ga", "4a", 0, 0.4416, 0.2454], ["Te", "4a", 0, 0.0417, 0.6297], ["Te", "4a", 0, 0.2933, 0.9949], ["Te", "4a", 0, 0.3151, 0.32], ["Te", "4a", 0, 0.3569, 0.6736], ["Te", "4a", 0, 0.4964, 0.9129]], "relaxed_in": "r²SCAN+rVV10", "starting_structure": "a calculated one from the Alexandria database"}, "ground_state": {"method": "r²SCAN+rVV10", "program": "dft", "energy_above_hull_meV_per_atom": 52, "magnetic_order": "none"}, "notes_on_the_results": {"notes": ["Without the coupling, the valence edge at Γ has three levels within 34 meV. With it, the second pair of levels there lies 37 meV lower than the first, and the third 447 meV lower. The closest fit to one threefold level has a split-off energy of 427 meV. That doesn't count as a value, since without the coupling another level lies only 241 meV beyond them, and may be among those pairs.", "Without the coupling, the conduction edge isn't a threefold level that lies clear of the other bands, so it gets no split-off energy.", "Spins at the valence edge: the band's two branches lie within 1 meV of each other. Near Γ they part by 2αk, with a linear coefficient α of 0.09 eV Å along [1 0 0], 0.06 along [0 1 0], and next to nothing at right angles to both. The two branches carry next to no spin. What they have is about 8% of a full spin, and its share on one axis, 76%, doesn't count.", "Spins at the conduction edge: the band's two branches lie 16 meV apart. The edge lies 0.010 Å⁻¹ from Γ, where time reversal makes them meet, and 4.9 meV lower than the band there. Near Γ they part by 2αk, with a linear coefficient α of 0.79 eV Å along [1 0 0] and next to nothing across it. The spins keep mostly to one axis, along [0 1 0]. Their component along it makes up 99% of their squared length, with each direction of k weighted by its splitting squared. Rashba's pattern makes up 58% of the spins' squared length, with the same weights."]}, "run_times": {"this_property": ["r²SCAN single point, 2 runs (18 atoms): 25 s (20 k-points) and 61 s (80 k-points) on 4 vCPUs (Intel Xeon).", "r²SCAN single point with band energies (18 atoms, 20 k-points, bands at 54 k-points): 26 s on 16 vCPUs (AMD EPYC).", "r²SCAN single point with band energies (18 atoms, 20 k-points, bands at 5 k-points): 32 s on 4 vCPUs (Intel Xeon).", "r²SCAN+SOC single point with band energies (18 atoms, 20 k-points, with a search for the band edges over many further k-points): 2.4 min on 16 vCPUs (AMD EPYC).", "Together these used 53 vCPU-minutes."]}}